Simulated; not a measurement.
{"formula": "RbK2GdV2O8", "space_group": "P-3m1", "property": "orbital make-up of the electronic states", "method": {"name": "r²SCAN, with Löwdin's projections of the states", "program": "our DFT code", "known_error": "In our tests on 61 crystals, our DFT code and VASP agreed within 0.05 eV on a centre and 1 point on a share nine times in ten, but another choice of orbitals often changes a share by 10 to 60% of itself, and typically moves a centre by 0.1 eV, or by 0.3 for an early metal's d and 0.7 for a metal's p."}, "notes": ["Our DFT code projects the states on free atoms' orbitals, made orthogonal by Löwdin's method, and our own script averages over energy, so counts and shares are approximate.", "A shell's centre is the mean energy of the middle 80% of its filled states, over all its element's atoms, and its marks are the means around their 10% and 90% points. Its count includes its share of the bonds, so a formally empty shell has one too.", "What a shell has below the lowest energy that is counted, as in the 2s bands of N, O and F, is left out, so its count can be short.", "r²SCAN puts Gd's filled 4f states about 3 eV too high, and its empty ones too low.", "Energies are from the valence-band top, and states are counted down to −12 eV, or −17 for Rb 4p and K 3p. A shell may have gaps between its marks, so its centre is a mean and needn't be a level. Weight in a distant band can pull a mark far out, and the centre too.", "The shares of the highest filled and the lowest empty state are means over any states that are degenerate with them. Those within 0.3 eV can differ, since a flatter band nearby can outweigh that state.", "The rest of the states lies in shells that aren't named, such as most elements' outer s, or in no orbital, as between the atoms. Most metals' empty p shells aren't projected on, so their neighbours' counts and shares take in part of that weight.", "The d shell of Gd is wide enough to take in part of the neighbours' states, so its weight in the filled states can be too high.", "These states are calculated without spin–orbit coupling, which would split Gd 4f and Rb 4p.", "The remaining notes are on the crystal's structure and ground state.", "In a wide-gap oxide of Ti, V, Nb, Ta, Mo or W, the gap in r²SCAN is typically 0 to 15% below the measured edge of absorption, by our tests.", "r²SCAN can choose the wrong magnetic order, or give one to a crystal that really has none."], "caution": "The crystal's structure or ground state is in some doubt; see the notes after the results.", "values": {"filled_shells": {"Rb 4p": {"electrons_per_atom": 6.0, "centre_eV": -8.51, "lower_mark_eV": -8.5, "upper_mark_eV": -8.5}, "K 3p": {"electrons_per_atom": 6.0, "centre_eV": -11.51, "lower_mark_eV": -11.6, "upper_mark_eV": -11.5}, "Gd 5d": {"electrons_per_atom": 1.2, "centre_eV": -2.48, "lower_mark_eV": -3.6, "upper_mark_eV": -0.9}, "Gd 4f": {"electrons_per_atom": 7.1, "centre_eV": -1.82, "lower_mark_eV": -2.5, "upper_mark_eV": -1.1}, "V 3d": {"electrons_per_atom": 3.0, "centre_eV": -2.72, "lower_mark_eV": -3.3, "upper_mark_eV": -1.9}, "O 2p": {"electrons_per_atom": 4.9, "centre_eV": -1.63, "lower_mark_eV": -3.1, "upper_mark_eV": -0.2}}, "shares_within_0.3_eV_of_the_valence_band_top_percent": {"O 2p": 96, "Gd 4f": 2, "V 3d": 1, "the rest": 1}, "shares_within_0.3_eV_of_the_conduction_band_bottom_percent": {"V 3d": 64, "O 2p": 17, "Gd 5d": 14, "the rest": 4}, "shares_of_the_highest_filled_state_percent": {"O 2p": 99, "the rest": 1}, "shares_of_the_lowest_empty_state_percent": {"V 3d": 64, "Gd 5d": 19, "O 2p": 13, "the rest": 4}, "other_spins_edge_below_the_valence_band_top_eV": 0.0, "other_spins_edge_above_the_conduction_band_bottom_eV": 0.12, "top_and_bottom_have_opposite_spins": false}, "structure": {"cell": {"a": 5.979, "c": 7.655}, "sites": [["Rb", "1a", 0, 0, 0], ["K", "2d", "1/3", "2/3", 0.3111], ["Gd", "1b", 0, 0, 0.5], ["V", "2d", "1/3", "2/3", 0.7579], ["O", "2d", "1/3", "2/3", 0.9732], ["O", "6i", 0.1767, 0.8233, 0.6778]], "relaxed_in": "r²SCAN", "starting_structure": "a measured one from the Crystallography Open Database"}, "ground_state": {"method": "r²SCAN", "program": "our DFT code", "energy_above_hull_meV_per_atom": 2, "magnetic_order": "ferromagnetic", "kind_of_order_is_decided_in_this_method": false}, "notes_on_the_results": {"notes": ["The highest energy at which Rb 4p holds most of the states is −8.44 eV, and the next band begins 5.00 eV above that. The highest energy at which K 3p holds most of the states is −11.44 eV, and the next band begins 2.90 eV above that.", "The remaining notes are on the crystal's structure and ground state.", "The magnetic order is undecided, since the lowest states are too close to rank with confidence.", "The gap depends on the order: in r²SCAN and on the same k-points, another state, with opposed spins and no net moment, has a gap that is 0.05 eV wider."]}, "run_times": {"this_property": ["Our DFT code, r²SCAN single point with density of states (14 atoms, 100 k-points, 968-point k-mesh for the density of states, spin-polarised): 36 s on 16 vCPUs (AMD EPYC)."]}}